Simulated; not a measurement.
{"material": "amorphous Si₅₀K₃₀P₁₂Na₈ oxide", "nominal_atomic_percent": {"K": 12.05, "Na": 3.21, "O": 59.84, "P": 4.82, "Si": 20.08}, "how_its_cells_were_made": "The learned potential PET-MAD-S 1.6 cooled 6 melts of about 100 atoms (starting temperature 3900 to 4500 K) at 85 to 98 K/ps, with its pressure corrected to DFT's, to 45% of their starting temperature, and then to 300 K in a few ps. VASP, in r²SCAN+rVV10 without spin, then relaxed each glass's atoms and volume at 0 K. Springs kept the hot anions from pairing. So fast a quench leaves more disorder than a real glass has, and the composition may really crystallise or unmix.", "cell": "Number 5 of 6. One cell's values scatter about the glass's.", "atoms_in_the_cell": {"K": 12, "Na": 3, "O": 60, "P": 5, "Si": 20}, "structure": {"method": "A learned potential's quench, last relaxed in r²SCAN+rVV10 by our DFT code.", "cubic_cell_side_angstrom": 11.485, "positions_angstrom": {"K": [[7.68, 6.5, 11.1], [4.45, 4.13, 11.18], [5.36, 2.69, 6.5], [11.47, 4.4, 5.95], [6.72, 0.77, 0.22], [10.47, 4.35, 1.9], [9.04, 7.38, 4.42], [7.87, 4.28, 8.27], [5.94, 6.9, 6.78], [2.33, 6.11, 1.89], [9.02, 10.45, 2.37], [3.31, 2.91, 2.99]], "Na": [[8.22, 2.22, 3.06], [0.35, 5.16, 10.52], [9.81, 1.19, 5.4]], "O": [[4.04, 8.21, 3.31], [2.47, 5.12, 9.49], [10.35, 9.04, 0.33], [0.46, 1.82, 6.26], [3.8, 6.99, 8.45], [4.46, 9.5, 8.64], [4.62, 11.47, 4.37], [9.84, 8.45, 7.13], [0.59, 10.81, 2.86], [5.95, 7.84, 1.54], [6.33, 9.38, 3.74], [4.8, 4.7, 8.43], [6.93, 0.42, 3.1], [8.98, 10.99, 7.1], [7.35, 9.01, 7.42], [10.33, 1.33, 3.05], [2.83, 8.43, 10.5], [8.81, 2.22, 10.0], [11.48, 6.77, 0.56], [5.38, 7.9, 10.5], [6.98, 3.75, 10.73], [6.16, 6.74, 3.9], [4.81, 4.94, 2.35], [9.39, 4.54, 4.2], [6.5, 11.3, 8.3], [4.3, 0.12, 7.03], [6.77, 11.01, 5.69], [11.25, 2.18, 10.97], [8.19, 6.77, 8.56], [8.98, 9.13, 9.54], [11.18, 8.33, 2.52], [3.69, 9.45, 5.68], [7.07, 9.79, 0.11], [1.16, 1.39, 1.48], [2.4, 1.96, 10.69], [2.31, 10.93, 11.18], [1.33, 1.67, 3.93], [11.46, 10.02, 9.62], [1.98, 4.96, 4.38], [2.15, 0.04, 5.53], [8.14, 2.86, 5.62], [9.95, 9.93, 4.87], [9.68, 11.39, 10.94], [6.9, 4.18, 3.89], [3.25, 7.02, 5.49], [1.66, 8.71, 4.1], [1.97, 9.02, 1.47], [2.78, 5.12, 7.0], [4.42, 9.75, 0.63], [8.53, 2.71, 0.96], [9.41, 4.51, 10.86], [4.64, 4.88, 5.03], [1.44, 3.92, 0.7], [7.77, 5.37, 5.94], [0.04, 10.5, 7.03], [1.83, 0.17, 8.71], [9.19, 7.2, 1.65], [2.92, 2.4, 5.68], [4.28, 0.46, 9.63], [10.77, 0.91, 8.77]], "P": [[8.12, 4.25, 4.99], [3.46, 5.39, 8.4], [10.52, 7.71, 1.2], [1.69, 1.57, 5.46], [8.41, 3.4, 11.11]], "Si": [[2.68, 0.52, 10.04], [0.34, 0.94, 2.81], [5.6, 5.18, 3.69], [4.9, 11.04, 8.42], [3.69, 11.06, 5.64], [0.29, 11.15, 8.47], [0.99, 9.29, 2.75], [7.41, 10.6, 7.11], [1.19, 2.44, 0.24], [5.81, 8.91, 0.3], [6.21, 10.99, 4.15], [4.11, 8.18, 9.52], [5.65, 8.06, 3.1], [3.1, 5.39, 5.38], [8.61, 8.22, 8.21], [2.86, 9.53, 0.23], [10.12, 9.92, 6.42], [10.13, 1.31, 10.2], [10.07, 9.87, 10.44], [3.13, 8.35, 4.65]]}}, "density": {"method": "The volume that VASP's r²SCAN+rVV10 gave after the learned potential's quench.", "known_error": "It was 4% from the measured density (root mean square) in 45 oxide glasses and dense films.", "g_per_cm3": 2.43}, "thermal_conductivity": {"method": "Calculated by the harmonic theory of Allen and Feldman, in r²SCAN+rVV10 without spin, by our plane-wave PAW DFT code. That relaxed the cell's atoms again at its volume, to 0.003 eV/Å, and found its force constants by perturbation theory, at 500 eV and Γ. They were interpolated to 4×4×4 wavevectors, with the long-ranged forces of the Born charges. A mode's diffusivity sums its couplings to the others by the heat flux, and we gave that sum's delta function a Gaussian's standard deviation of 1.3 meV, which is four spacings of the lower half of the modes. The modes have Bose–Einstein statistics, and the structure is frozen at every temperature. Anharmonicity, the long free paths of sound waves, any electrons' heat and a film's interfaces are left out.", "known_error": "It usually reads low, and it failed its check on films. For about 55 bulk oxide glasses at room temperature, it gave a median 0.8 of the measured value, and 0.65 to 1.1 for eight in ten. About a quarter of those were measured as diffusivities, which we multiplied by our own heat capacities. For 19 oxide and nitride films the median was 0.8 too, but that range was 0.5 to 1.6, and it predicted the changes between one laboratory's films no better than assuming none. In–Zn and In–Ga–Zn oxides read 0.45 to 0.75, and no oxide of Hf or Zr could be checked. Other temperatures are nearly unchecked, and the cold values can be much lower still, as Si₃N₄'s was at 100 K.", "at_300_k_w_per_m_k": 0.541, "along_x_y_and_z_at_300_k_w_per_m_k": [0.526, 0.455, 0.642], "by_temperature_w_per_m_k": {"100 K": 0.331, "150 K": 0.416, "200 K": 0.471, "250 K": 0.511, "300 K": 0.541, "400 K": 0.584, "500 K": 0.613, "600 K": 0.632}}, "dielectric_response": {"method": "Perturbation theory in r²SCAN+rVV10 by our DFT code, on a shifted 2×2×2 mesh, with the ions' part from the harmonic modes at Γ. One soft mode can dominate that part in a cell.", "known_error": "These weren't themselves checked against measurements. In 356 oxide cells both constants were a median 2% above those of a method in VASP, whose static constant erred by about 25% against measured oxides. That one was 1.6 to 1.8 times too high for five of nine films with much La or Zr, and only 0.4 to 0.6 of the four highest measured constants, those of Nb₂O₅, SrTa₂O₆, LaLuO₃ and a bismuth borate.", "electronic_dielectric_constant": 2.24, "static_dielectric_constant": 5.82, "mean_born_charges_e": {"K": 1.17, "Na": 1.1, "O": -1.58, "P": 3.17, "Si": 3.08}}, "run_times": ["r²SCAN+rVV10 relaxation, perturbation theory with a field and Allen–Feldman sums in our DFT code (100 atoms): 486 s on 16 vCPUs (AMD EPYC)."]}